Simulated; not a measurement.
{"material": "CaAg on Si(111)", "family": "metallic compounds on silicon and germanium", "design": {"semiconductor": "Si", "face": "(111)", "contact": "CaAg"}, "name": "CaAg on Si(111)", "semiconductor": "Si", "semiconductor_face": "(111)", "contact": "CaAg", "contact_structure": "relaxed from COD 1509163", "contact_space_group": "Cmcm", "spin": "none, so any magnetic order is left out", "terminating_element": null, "segregated_element": null, "method": "Periodic cells of alternating semiconductor and contact, each with two interfaces and its own orientation of the contact, which takes the strain. The learned potential PET-MAD chose each cell's endings and arrangement. Our DFT code then relaxed all but the semiconductor's middle in r²SCAN (PAW, 480 eV). A barrier joins r²SCAN's Fermi level to the bulk's HSE06 band edges through the electrostatic potential in that middle, with spin–orbit coupling in the valence edge. It and the interface energy are means of the cell's two interfaces. The interface energy is against the bulk semiconductor and the strained contact, whose strain energy is the learned potential's, at the chemical potentials given, which are in the middle of any range that is left free, and against the pure element for any added atoms. That with no reservoir has each cell at the potentials that favour it least, of those that the two crystals allow. A relaxation has settled once its forces are under 0.12 eV/Å and the next step promises under 0.03 eV, or once they are under 0.35 eV/Å and two steps have gained under 0.03 eV.", "check_against_measurements": {"summary": "This method failed its comparison with measurements on such contacts. Against published barriers of 12 compound contacts on Si and Ge, half of them sputtered nitrides and most with one reading, it was 0.30 eV off (root mean square). The difference between two contacts was 0.36 eV off, which is worse than the 0.26 eV of predicting none, and had the right sign in only 7 of 18 pairs that differ by 0.2 eV or more. Three of the nitrides, including the worst miss, had an amorphous layer at the interface, which the calculation lacks, but it fails without them too. SiGe and interface energies are unchecked. So these values are this method's, and aren't known to be a real contact's.", "properties": {}}, "notes": ["every interface is clean and at 0 K; the search lets the outer 3 to 4 Å of each crystal mix, which for a reactive metal can take up most or all of the contact, as that may be only 11 Å thick", "the search is short and can miss the lowest arrangement, and the barriers have no image lowering or band bending", "the k-mesh is shifted to leave out the zone's centre, so states at a band's very edge aren't sampled; a negative barrier means that the Fermi level lies in the band, and its size is rough", "VASP supplied the band edges' small steps from the k-mesh to the true extrema, and the spin–orbit shift"], "electron_barrier_eV": 0.43, "hole_barrier_eV": 0.69, "hse06_band_gap_eV": 1.12, "interface_energy_J_per_m2": 0.18, "interface_energy_with_no_reservoir_J_per_m2": 0.38, "values_are": "means over the cells", "cells_without_a_result": 0, "barrier_standard_error_eV": 0.1, "barrier_standard_error_is": "from the 0.14 eV by which such a contact's cells usually scatter", "chemical_potentials_against_the_elements_eV": {"Si": 0.0, "Ca": -0.31, "Ag": -0.31}, "cells": [{"contact_face": "(010)", "contact_strains_percent": [-3.8, -6.3], "area_angstrom2": 102.5, "formula": "Ag24Ca37Si131", "electron_barrier_eV": 0.37, "hole_barrier_eV": 0.75, "interface_energy_J_per_m2": 0.08, "rough_electron_barriers_at_the_semiconductors_upper_and_lower_faces_from_the_field_in_its_middle_eV": [0.29, 0.45], "k_mesh": [4, 2, 1], "largest_force_eV_per_angstrom": 0.088, "relaxation_settled": true, "thickest_mixed_layer_angstrom": 0.9, "contact_atoms": 61, "contact_atoms_over_3.6_angstrom_from_the_semiconductors": 41, "structure_from_the_learned_potential": {"lattice_angstrom": [[7.693, 0.0, 0.0], [0.0, 13.324, 0.0], [0.023, 2.387, 41.935]], "species": ["Ca", "Ca", "Ca", "Ca", "Ca", "Ca", "Si", "Si", "Ca", "Ca", "Ca", "Ca", "Ca", "Ca", "Si", "Si", "Si", "Si", "Si", "Si", "Si", "Si", "Si", "Si", "Si", "Si", "Si", "Si", "Si", "Si", "Si", "Si", "Si", "Si", "Si", "Si", "Si", "Si", "Si", "Si", "Si", "Si", "Si", "Si", "Si", "Si", "Si", "Si", "Si", "Si", "Si", "Si", "Si", "Si", "Si", "Si", "Si", "Si", "Si", "Si", "Si", "Si", "Si", "Si", "Si", "Si", "Si", "Si", "Si", "Si", "Si", "Si", "Si", "Si", "Si", "Si", "Si", "Si", "Si", "Si", "Si", "Si", "Si", "Si", "Si", "Si", "Si", "Si", "Si", "Si", "Si", "Si", "Si", "Si", "Si", "Si", "Si", "Si", "Si", "Si", "Si", "Si", "Si", "Si", "Si", "Si", "Si", "Si", "Si", "Si", "Si", "Si", "Si", "Si", "Si", "Si", "Si", "Si", "Si", "Si", "Si", "Si", "Si", "Si", "Si", "Si", "Si", "Si", "Si", "Si", "Si", "Si", "Si", "Si", "Si", "Si", "Si", "Si", "Si", "Si", "Si", "Si", "Ca", "Ca", "Ca", "Ca", "Ca", "Ca", "Ca", "Si", "Ca", "Ca", "Ca", "Ca", "Ca", "Ca", "Ag", "Ag", "Ag", "Ag", "Ag", "Ag", "Ag", "Ag", "Ag", "Ag", "Ag", "Ag", "Ca", "Ca", "Ca", "Ca", "Ca", "Ca", "Ca", "Ca", "Ca", "Ca", "Ca", "Ca", "Ag", "Ag", "Ag", "Ag", "Ag", "Ag", "Ag", "Ag", "Ag", "Ag", "Ag", "Ag"], "cartesian_positions_angstrom": [[0.09, 2.948, -16.463], [4.017, 2.392, -16.563], [3.954, 11.736, -16.391], [0.083, 7.016, -16.171], [3.992, 7.354, -15.948], [0.32, 11.65, -15.836], [1.913, 6.142, -14.062], [2.748, 11.897, -13.819], [5.519, 0.718, -13.561], [1.834, 9.1, -13.566], [5.489, 10.053, -13.517], [1.805, 1.215, -13.505], [7.476, 4.454, -13.266], [4.068, 4.389, -13.548], [1.929, 5.718, -11.598], [2.101, 12.112, -11.498], [5.875, 12.148, -11.428], [7.569, 8.945, -11.454], [7.614, 2.165, -11.449], [3.847, 2.199, -11.461], [3.839, 8.881, -11.398], [5.711, 5.616, -11.425], [1.89, 3.384, -10.738], [0.115, 13.254, -10.653], [7.657, 6.725, -10.652], [3.948, 13.297, -10.598], [3.831, 6.699, -10.567], [5.735, 3.359, -10.589], [1.878, 9.946, -10.555], [5.72, 10.002, -10.462], [1.915, 3.355, -8.324], [0.064, 13.32, -8.279], [0.005, 6.655, -8.279], [3.883, 13.338, -8.247], [3.828, 6.647, -8.223], [1.917, 9.99, -8.215], [5.771, 3.326, -8.234], [5.76, 9.998, -8.151], [1.957, 1.136, -7.485], [5.817, 1.099, -7.474], [0.003, 4.444, -7.477], [3.838, 4.427, -7.467], [5.77, 7.751, -7.461], [0.01, 11.116, -7.446], [1.912, 7.766, -7.454], [3.832, 11.122, -7.445], [5.77, 7.773, -5.104], [1.923, 7.773, -5.104], [0.0, 11.104, -5.104], [5.77, 1.11, -5.104], [3.846, 11.104, -5.104], [1.923, 1.11, -5.104], [0.0, 4.442, -5.104], [3.846, 4.442, -5.104], [0.0, 8.883, -4.318], [3.846, 8.883, -4.318], [1.923, 12.214, -4.318], [0.0, 2.221, -4.318], [5.77, 12.214, -4.318], [3.846, 2.221, -4.318], [1.923, 5.552, -4.318], [5.77, 5.552, -4.318], [0.0, 8.883, -1.963], [3.846, 8.883, -1.963], [1.923, 12.214, -1.963], [0.0, 2.221, -1.963], [5.77, 12.214, -1.963], [3.846, 2.221, -1.963], [1.923, 5.552, -1.963], [5.77, 5.552, -1.963], [1.923, 9.993, -1.178], [5.77, 9.993, -1.178], [3.846, 13.324, -1.178], [1.923, 3.331, -1.178], [0.0, 0.0, -1.178], [5.77, 3.331, -1.178], [3.846, 6.662, -1.178], [0.0, 6.662, -1.178], [1.923, 9.993, 1.178], [5.77, 9.993, 1.178], [3.846, 13.324, 1.178], [1.923, 3.331, 1.178], [7.693, 13.324, 1.178], [5.77, 3.331, 1.178], [3.846, 6.662, 1.178], [7.693, 6.662, 1.178], [3.846, 11.104, 1.963], [0.0, 11.104, 1.963], [5.77, 1.11, 1.963], [3.846, 4.442, 1.963], [1.923, 1.11, 1.963], [0.0, 4.442, 1.963], [5.77, 7.773, 1.963], [1.923, 7.773, 1.963], [3.846, 11.104, 4.318], [7.693, 11.104, 4.318], [5.77, 1.11, 4.318], [3.846, 4.442, 4.318], [1.923, 1.11, 4.318], [7.693, 4.442, 4.318], [5.77, 7.773, 4.318], [1.923, 7.773, 4.318], [5.77, 12.214, 5.104], [1.923, 12.214, 5.104], [0.0, 2.221, 5.104], [5.77, 5.552, 5.104], [3.846, 2.221, 5.104], [1.923, 5.552, 5.104], [0.0, 8.883, 5.104], [3.846, 8.883, 5.104], [-0.006, 2.215, 7.455], [1.938, 12.195, 7.461], [3.852, 2.231, 7.461], [1.926, 5.562, 7.464], [5.761, 12.203, 7.461], [3.828, 8.864, 7.464], [5.77, 5.552, 7.469], [7.671, 8.908, 7.47], [0.009, 13.308, 8.196], [-0.003, 6.686, 8.211], [1.914, 3.334, 8.201], [5.779, 3.335, 8.252], [3.85, 0.011, 8.23], [1.919, 9.976, 8.265], [3.852, 6.651, 8.271], [5.722, 9.988, 8.264], [0.018, 13.263, 10.533], [0.018, 6.724, 10.563], [1.901, 3.318, 10.544], [5.778, 3.305, 10.618], [3.853, 0.033, 10.581], [1.891, 9.979, 10.631], [3.854, 6.602, 10.654], [5.664, 10.018, 10.634], [7.728, 4.514, 11.372], [7.617, 11.049, 11.412], [1.908, 1.112, 11.413], [5.831, 1.046, 11.433], [1.937, 7.743, 11.514], [5.786, 7.792, 11.46], [3.798, 4.333, 11.499], [3.746, 11.196, 11.53], [7.627, 2.4, 13.303], [1.959, 5.411, 13.76], [5.731, 5.443, 13.336], [0.08, 9.007, 13.59], [3.923, 8.779, 13.57], [0.829, 12.656, 13.579], [3.948, 1.213, 13.674], [3.524, 11.554, 13.896], [5.742, 11.801, 15.872], [2.166, 11.567, 16.52], [2.04, 2.635, 16.473], [5.896, 3.088, 16.559], [2.063, 7.658, 16.674], [5.922, 7.044, 16.555], [4.386, 9.513, 17.289], [3.622, 5.119, 17.127], [4.152, 0.664, 17.239], [-0.233, 9.58, 17.031], [0.497, 5.117, 17.079], [-0.012, 0.54, 16.879], [4.009, 7.311, 19.061], [3.888, 2.889, 19.015], [4.213, 11.764, 18.954], [0.126, 7.378, 19.022], [0.231, 2.86, 18.911], [-0.065, 11.737, 18.806], [2.097, 9.645, 19.826], [2.045, 5.165, 19.845], [2.035, 0.497, 19.72], [5.921, 9.512, 19.954], [5.92, 5.076, 19.772], [5.968, 0.714, 19.802], [4.001, 7.31, 22.344], [3.991, 2.776, 22.282], [4.03, 11.863, 22.4], [0.147, 7.433, 22.381], [0.181, 2.92, 22.146], [0.137, 11.629, 22.332], [2.209, 9.505, 23.27], [2.053, 5.172, 23.069], [1.873, 0.632, 23.122], [5.792, 9.566, 23.33], [5.958, 5.089, 23.02], [6.156, 0.653, 23.186], [2.414, 7.315, 25.213], [1.779, 2.918, 24.764], [1.958, 11.767, 24.912], [5.588, 7.317, 25.111], [6.26, 2.84, 24.918], [6.083, 11.865, 25.109]]}, "structure_relaxed_in_r2scan": {"lattice_angstrom": [[7.693, 0.0, 0.0], [0.0, 13.324, 0.0], [0.074, 2.39, 41.95]], "species": ["Ca", "Ca", "Ca", "Ca", "Ca", "Ca", "Si", "Si", "Ca", "Ca", "Ca", "Ca", "Ca", "Ca", "Si", "Si", "Si", "Si", "Si", "Si", "Si", "Si", "Si", "Si", "Si", "Si", "Si", "Si", "Si", "Si", "Si", "Si", "Si", "Si", "Si", "Si", "Si", "Si", "Si", "Si", "Si", "Si", "Si", "Si", "Si", "Si", "Si", "Si", "Si", "Si", "Si", "Si", "Si", "Si", "Si", "Si", "Si", "Si", "Si", "Si", "Si", "Si", "Si", "Si", "Si", "Si", "Si", "Si", "Si", "Si", "Si", "Si", "Si", "Si", "Si", "Si", "Si", "Si", "Si", "Si", "Si", "Si", "Si", "Si", "Si", "Si", "Si", "Si", "Si", "Si", "Si", "Si", "Si", "Si", "Si", "Si", "Si", "Si", "Si", "Si", "Si", "Si", "Si", "Si", "Si", "Si", "Si", "Si", "Si", "Si", "Si", "Si", "Si", "Si", "Si", "Si", "Si", "Si", "Si", "Si", "Si", "Si", "Si", "Si", "Si", "Si", "Si", "Si", "Si", "Si", "Si", "Si", "Si", "Si", "Si", "Si", "Si", "Si", "Si", "Si", "Si", "Si", "Ca", "Ca", "Ca", "Ca", "Ca", "Ca", "Ca", "Si", "Ca", "Ca", "Ca", "Ca", "Ca", "Ca", "Ag", "Ag", "Ag", "Ag", "Ag", "Ag", "Ag", "Ag", "Ag", "Ag", "Ag", "Ag", "Ca", "Ca", "Ca", "Ca", "Ca", "Ca", "Ca", "Ca", "Ca", "Ca", "Ca", "Ca", "Ag", "Ag", "Ag", "Ag", "Ag", "Ag", "Ag", "Ag", "Ag", "Ag", "Ag", "Ag"], "cartesian_positions_angstrom": [[0.012, 2.997, -16.426], [3.97, 2.356, -16.587], [3.915, 11.707, -16.424], [0.01, 6.99, -16.133], [3.925, 7.411, -16.009], [0.3, 11.654, -15.822], [1.932, 6.131, -14.079], [2.747, 11.904, -13.83], [5.485, 0.688, -13.578], [1.834, 9.109, -13.586], [5.499, 10.053, -13.521], [1.776, 1.21, -13.482], [7.53, 4.456, -13.168], [4.13, 4.417, -13.581], [1.953, 5.688, -11.579], [2.096, 12.111, -11.517], [5.871, 12.147, -11.418], [7.579, 8.928, -11.457], [7.603, 2.158, -11.428], [3.844, 2.206, -11.476], [3.837, 8.869, -11.418], [5.716, 5.628, -11.407], [1.89, 3.366, -10.727], [0.112, 13.245, -10.656], [7.678, 6.714, -10.651], [3.938, 13.295, -10.61], [3.834, 6.701, -10.564], [5.729, 3.366, -10.591], [1.883, 9.943, -10.568], [5.722, 9.989, -10.484], [1.916, 3.347, -8.318], [0.069, 13.315, -8.28], [0.008, 6.654, -8.281], [3.884, 13.337, -8.252], [3.83, 6.648, -8.221], [1.92, 9.988, -8.228], [5.768, 3.322, -8.238], [5.761, 9.995, -8.168], [1.957, 1.13, -7.479], [5.82, 1.097, -7.474], [0.003, 4.444, -7.476], [3.836, 4.429, -7.466], [5.772, 7.755, -7.463], [0.01, 11.11, -7.45], [1.913, 7.766, -7.453], [3.836, 11.119, -7.45], [5.77, 7.773, -5.104], [1.923, 7.773, -5.104], [0.0, 11.104, -5.104], [5.77, 1.11, -5.104], [3.846, 11.104, -5.104], [1.923, 1.11, -5.104], [0.0, 4.442, -5.104], [3.846, 4.442, -5.104], [0.0, 8.883, -4.318], [3.846, 8.883, -4.318], [1.923, 12.214, -4.318], [0.0, 2.221, -4.318], [5.77, 12.214, -4.318], [3.846, 2.221, -4.318], [1.923, 5.552, -4.318], [5.77, 5.552, -4.318], [0.0, 8.883, -1.963], [3.846, 8.883, -1.963], [1.923, 12.214, -1.963], [0.0, 2.221, -1.963], [5.77, 12.214, -1.963], [3.846, 2.221, -1.963], [1.923, 5.552, -1.963], [5.77, 5.552, -1.963], [1.923, 9.993, -1.178], [5.77, 9.993, -1.178], [3.846, 13.324, -1.178], [1.923, 3.331, -1.178], [0.0, 0.0, -1.178], [5.77, 3.331, -1.178], [3.846, 6.662, -1.178], [0.0, 6.662, -1.178], [1.923, 9.993, 1.178], [5.77, 9.993, 1.178], [3.846, 13.324, 1.178], [1.923, 3.331, 1.178], [7.693, 13.324, 1.178], [5.77, 3.331, 1.178], [3.846, 6.662, 1.178], [7.693, 6.662, 1.178], [3.846, 11.104, 1.963], [0.0, 11.104, 1.963], [5.77, 1.11, 1.963], [3.846, 4.442, 1.963], [1.923, 1.11, 1.963], [0.0, 4.442, 1.963], [5.77, 7.773, 1.963], [1.923, 7.773, 1.963], [3.846, 11.104, 4.318], [7.693, 11.104, 4.318], [5.77, 1.11, 4.318], [3.846, 4.442, 4.318], [1.923, 1.11, 4.318], [7.693, 4.442, 4.318], [5.77, 7.773, 4.318], [1.923, 7.773, 4.318], [5.77, 12.214, 5.104], [1.923, 12.214, 5.104], [0.0, 2.221, 5.104], [5.77, 5.552, 5.104], [3.846, 2.221, 5.104], [1.923, 5.552, 5.104], [0.0, 8.883, 5.104], [3.846, 8.883, 5.104], [-0.006, 2.218, 7.455], [1.937, 12.2, 7.461], [3.852, 2.236, 7.459], [1.926, 5.566, 7.464], [5.763, 12.208, 7.464], [3.826, 8.872, 7.458], [5.772, 5.558, 7.466], [7.668, 8.911, 7.469], [0.011, 13.313, 8.216], [0.0, 6.69, 8.228], [1.914, 3.337, 8.213], [5.777, 3.343, 8.258], [3.849, 0.017, 8.236], [1.917, 9.983, 8.268], [3.854, 6.662, 8.27], [5.718, 9.995, 8.272], [0.014, 13.276, 10.558], [0.026, 6.731, 10.583], [1.902, 3.319, 10.557], [5.773, 3.315, 10.619], [3.853, 0.025, 10.589], [1.889, 9.992, 10.635], [3.861, 6.614, 10.643], [5.659, 10.024, 10.641], [7.725, 4.519, 11.364], [7.608, 11.055, 11.416], [1.917, 1.12, 11.43], [5.82, 1.066, 11.435], [1.956, 7.751, 11.505], [5.79, 7.793, 11.455], [3.799, 4.36, 11.482], [3.742, 11.19, 11.537], [7.634, 2.426, 13.289], [1.975, 5.395, 13.781], [5.73, 5.458, 13.323], [0.126, 9.013, 13.586], [3.954, 8.762, 13.59], [0.808, 12.661, 13.599], [3.973, 1.16, 13.726], [3.504, 11.534, 13.886], [5.733, 11.755, 15.882], [2.16, 11.581, 16.541], [2.031, 2.575, 16.518], [5.918, 3.109, 16.588], [2.067, 7.67, 16.673], [5.941, 7.019, 16.557], [4.396, 9.501, 17.322], [3.601, 5.11, 17.089], [4.214, 0.657, 17.249], [-0.237, 9.565, 17.026], [0.542, 5.107, 17.059], [-0.069, 0.539, 16.875], [4.012, 7.298, 19.046], [3.874, 2.885, 18.999], [4.268, 11.769, 18.949], [0.132, 7.378, 19.019], [0.256, 2.846, 18.916], [-0.115, 11.733, 18.794], [2.094, 9.666, 19.806], [2.047, 5.168, 19.84], [2.033, 0.452, 19.708], [5.919, 9.485, 19.963], [5.933, 5.073, 19.773], [5.988, 0.74, 19.822], [3.993, 7.311, 22.356], [3.982, 2.744, 22.308], [4.037, 11.891, 22.417], [0.145, 7.455, 22.423], [0.19, 2.941, 22.154], [0.124, 11.594, 22.321], [2.221, 9.516, 23.302], [2.04, 5.179, 23.113], [1.813, 0.636, 23.149], [5.776, 9.576, 23.356], [5.962, 5.085, 23.028], [6.222, 0.649, 23.212], [2.442, 7.319, 25.186], [1.737, 2.94, 24.782], [1.876, 11.761, 24.89], [5.546, 7.323, 25.102], [6.306, 2.849, 24.93], [6.136, 11.868, 25.126]]}}, {"contact_face": "(001)", "contact_strains_percent": [2.1, -2.7], "area_angstrom2": 115.3, "formula": "Ag29Ca33Si144", "electron_barrier_eV": 0.49, "hole_barrier_eV": 0.62, "interface_energy_J_per_m2": 0.28, "k_mesh": [4, 4, 1], "largest_force_eV_per_angstrom": 0.027, "relaxation_settled": true, "thickest_mixed_layer_angstrom": 0.0, "contact_atoms": 62, "contact_atoms_over_3.6_angstrom_from_the_semiconductors": 40, "structure_from_the_learned_potential": {"lattice_angstrom": [[11.539, 0.0, 0.0], [-5.77, 9.993, 0.0], [-1.457, -3.935, 39.656]], "species": ["Ca", "Ca", "Ca", "Ca", "Ca", "Ag", "Ag", "Ag", "Ag", "Ag", "Ag", "Ag", "Ca", "Ca", "Ca", "Ca", "Ca", "Ag", "Ca", "Ca", "Ag", "Si", "Si", "Si", "Si", "Si", "Si", "Si", "Si", "Si", "Si", "Si", "Si", "Si", "Si", "Si", "Si", "Si", "Si", "Si", "Si", "Si", "Si", "Si", "Si", "Si", "Si", "Si", "Si", "Si", "Si", "Si", "Si", "Si", "Si", "Si", "Si", "Si", "Si", "Si", "Si", "Si", "Si", "Si", "Si", "Si", "Si", "Si", "Si", "Si", "Si", "Si", "Si", "Si", "Si", "Si", "Si", "Si", "Si", "Si", "Si", "Si", "Si", "Si", "Si", "Si", "Si", "Si", "Si", "Si", "Si", "Si", "Si", "Si", "Si", "Si", "Si", "Si", "Si", "Si", "Si", "Si", "Si", "Si", "Si", "Si", "Si", "Si", "Si", "Si", "Si", "Si", "Si", "Si", "Si", "Si", "Si", "Si", "Si", "Si", "Si", "Si", "Si", "Si", "Si", "Si", "Si", "Si", "Si", "Si", "Si", "Si", "Si", "Si", "Si", "Si", "Si", "Si", "Si", "Si", "Si", "Si", "Si", "Si", "Si", "Si", "Si", "Si", "Si", "Si", "Si", "Si", "Si", "Si", "Si", "Si", "Si", "Si", "Si", "Si", "Si", "Si", "Si", "Si", "Si", "Ag", "Ca", "Ag", "Ca", "Ag", "Ca", "Ca", "Ca", "Ca", "Ag", "Ag", "Ag", "Ag", "Ag", "Ca", "Ag", "Ag", "Ca", "Ca", "Ca", "Ca", "Ca", "Ca", "Ca", "Ca", "Ca", "Ag", "Ag", "Ag", "Ag", "Ag", "Ca", "Ca", "Ca", "Ca", "Ca", "Ag", "Ag", "Ag", "Ag", "Ag"], "cartesian_positions_angstrom": [[1.207, 2.294, -16.72], [0.134, 8.46, -16.61], [9.422, 0.562, -16.558], [4.739, 4.361, -16.446], [-3.356, 6.504, -16.42], [-3.014, 9.573, -16.443], [5.229, 7.554, -16.311], [-1.49, 3.745, -16.324], [1.664, 5.417, -16.278], [6.327, 1.585, -16.057], [-0.575, 2.291, -14.096], [5.979, 5.83, -14.048], [6.069, 9.35, -13.877], [3.27, 6.937, -13.91], [-0.237, 6.075, -13.782], [8.296, 3.89, -13.748], [-1.782, 10.014, -13.677], [5.327, 2.854, -13.646], [2.248, 3.42, -13.577], [7.656, 0.267, -13.51], [-3.142, 7.161, -13.378], [-0.023, 2.231, -11.594], [3.867, 8.89, -11.557], [5.764, 5.574, -11.524], [0.059, 8.832, -11.537], [1.901, 5.544, -11.489], [-3.754, 8.884, -11.435], [-1.982, 5.586, -11.417], [3.921, 2.205, -11.435], [7.647, 2.224, -11.368], [-5.743, 10.007, -10.676], [3.834, 6.676, -10.648], [9.619, 3.329, -10.633], [1.92, 3.304, -10.619], [-0.006, 6.647, -10.597], [-1.83, 9.975, -10.575], [7.65, 6.677, -10.556], [1.951, 9.963, -10.56], [5.772, 3.388, -10.562], [-5.758, 9.993, -8.294], [3.845, 6.667, -8.273], [9.621, 3.336, -8.265], [1.925, 3.32, -8.258], [-0.001, 6.655, -8.241], [-1.892, 9.994, -8.229], [7.684, 6.666, -8.216], [1.94, 9.986, -8.219], [5.769, 3.356, -8.221], [9.638, 1.116, -7.473], [1.932, 1.099, -7.474], [5.761, 7.782, -7.468], [0.003, 4.433, -7.468], [3.84, 4.45, -7.465], [1.925, 7.762, -7.461], [-1.92, 7.77, -7.459], [5.788, 1.126, -7.458], [7.703, 4.442, -7.455], [7.693, 4.442, -5.104], [5.77, 7.773, -5.104], [9.616, 1.11, -5.104], [0.0, 4.442, -5.104], [-1.923, 7.773, -5.104], [1.923, 1.11, -5.104], [3.846, 4.442, -5.104], [1.923, 7.773, -5.104], [5.77, 1.11, -5.104], [-1.923, 5.552, -4.318], [-3.846, 8.883, -4.318], [0.0, 2.221, -4.318], [1.923, 5.552, -4.318], [0.0, 8.883, -4.318], [3.846, 2.221, -4.318], [5.77, 5.552, -4.318], [3.846, 8.883, -4.318], [7.693, 2.221, -4.318], [-1.923, 5.552, -1.963], [-3.846, 8.883, -1.963], [0.0, 2.221, -1.963], [1.923, 5.552, -1.963], [0.0, 8.883, -1.963], [3.846, 2.221, -1.963], [5.77, 5.552, -1.963], [3.846, 8.883, -1.963], [7.693, 2.221, -1.963], [0.0, 6.662, -1.178], [-1.923, 9.993, -1.178], [1.923, 3.331, -1.178], [3.846, 6.662, -1.178], [1.923, 9.993, -1.178], [5.77, 3.331, -1.178], [-3.846, 6.662, -1.178], [0.0, 0.0, -1.178], [-1.923, 3.331, -1.178], [0.0, 6.662, 1.178], [-1.923, 9.993, 1.178], [1.923, 3.331, 1.178], [3.846, 6.662, 1.178], [1.923, 9.993, 1.178], [5.77, 3.331, 1.178], [-3.846, 6.662, 1.178], [5.77, 9.993, 1.178], [-1.923, 3.331, 1.178], [1.923, 7.773, 1.963], [5.77, 1.11, 1.963], [3.846, 4.442, 1.963], [5.77, 7.773, 1.963], [9.616, 1.11, 1.963], [7.693, 4.442, 1.963], [-1.923, 7.773, 1.963], [1.923, 1.11, 1.963], [0.0, 4.442, 1.963], [1.923, 7.773, 4.318], [5.77, 1.11, 4.318], [3.846, 4.442, 4.318], [5.77, 7.773, 4.318], [9.616, 1.11, 4.318], [7.693, 4.442, 4.318], [-1.923, 7.773, 4.318], [1.923, 1.11, 4.318], [0.0, 4.442, 4.318], [3.846, 8.883, 5.104], [7.693, 2.221, 5.104], [5.77, 5.552, 5.104], [-3.846, 8.883, 5.104], [0.0, 2.221, 5.104], [-1.923, 5.552, 5.104], [0.0, 8.883, 5.104], [3.846, 2.221, 5.104], [1.923, 5.552, 5.104], [0.0, 2.218, 7.454], [1.912, 5.552, 7.453], [3.813, 8.872, 7.457], [7.694, 2.234, 7.458], [3.863, 2.207, 7.46], [5.763, 5.542, 7.466], [-3.868, 8.878, 7.468], [-0.011, 8.884, 7.47], [-1.907, 5.556, 7.476], [1.939, 3.325, 8.195], [5.728, 9.989, 8.225], [3.832, 6.648, 8.235], [-3.847, 6.653, 8.243], [7.675, 0.022, 8.237], [-1.913, 3.329, 8.249], [-1.945, 9.98, 8.258], [5.774, 3.328, 8.27], [0.011, 6.672, 8.287], [1.978, 3.317, 10.527], [11.42, 0.014, 10.571], [3.799, 6.652, 10.586], [7.69, 6.639, 10.598], [7.63, 0.09, 10.589], [-1.884, 3.332, 10.612], [-1.99, 9.957, 10.624], [5.773, 3.306, 10.643], [0.023, 6.702, 10.672], [5.718, 7.764, 11.394], [1.821, 1.099, 11.389], [0.094, 4.424, 11.398], [1.964, 7.895, 11.435], [7.732, 4.398, 11.478], [3.853, 4.437, 11.48], [5.681, 1.074, 11.514], [-1.942, 7.745, 11.554], [9.521, 1.147, 11.574], [1.312, 2.812, 13.311], [7.34, 6.441, 13.561], [4.431, 7.098, 13.603], [5.656, 9.934, 13.596], [2.536, 9.46, 13.583], [1.578, 6.053, 13.692], [3.586, 0.509, 13.784], [-1.526, 4.071, 13.83], [6.744, 2.564, 13.846], [3.88, 3.944, 13.964], [-1.316, 7.431, 13.997], [3.491, 8.179, 16.019], [8.057, 4.321, 16.225], [4.607, 2.242, 16.192], [0.518, 9.214, 16.153], [-0.197, 6.103, 16.228], [1.262, 0.187, 16.316], [1.616, 3.283, 16.319], [5.036, 5.397, 16.375], [9.613, 1.303, 16.421], [-2.911, 7.477, 16.64], [6.692, 2.48, 18.532], [-1.327, 4.513, 18.657], [5.514, 8.529, 18.561], [2.067, 6.461, 18.513], [3.36, 0.541, 18.663], [2.494, 9.568, 18.509], [0.334, 1.662, 18.625], [7.184, 5.651, 18.618], [3.713, 3.633, 18.6], [-0.719, 7.734, 18.687], [5.026, 5.29, 20.844], [-2.939, 7.308, 20.94], [9.675, 1.334, 20.846], [0.534, 9.381, 21.067], [1.644, 3.315, 21.022], [3.389, 8.184, 20.807], [1.155, 0.19, 20.923], [8.011, 4.168, 20.892], [4.626, 2.189, 20.959], [0.038, 6.264, 20.992]]}, "structure_relaxed_in_r2scan": {"lattice_angstrom": [[11.539, 0.0, 0.0], [-5.77, 9.993, 0.0], [-1.438, -3.948, 39.609]], "species": ["Ca", "Ca", "Ca", "Ca", "Ca", "Ag", "Ag", "Ag", "Ag", "Ag", "Ag", "Ag", "Ca", "Ca", "Ca", "Ca", "Ca", "Ag", "Ca", "Ca", "Ag", "Si", "Si", "Si", "Si", "Si", "Si", "Si", "Si", "Si", "Si", "Si", "Si", "Si", "Si", "Si", "Si", "Si", "Si", "Si", "Si", "Si", "Si", "Si", "Si", "Si", "Si", "Si", "Si", "Si", "Si", "Si", "Si", "Si", "Si", "Si", "Si", "Si", "Si", "Si", "Si", "Si", "Si", "Si", "Si", "Si", "Si", "Si", "Si", "Si", "Si", "Si", "Si", "Si", "Si", "Si", "Si", "Si", "Si", "Si", "Si", "Si", "Si", "Si", "Si", "Si", "Si", "Si", "Si", "Si", "Si", "Si", "Si", "Si", "Si", "Si", "Si", "Si", "Si", "Si", "Si", "Si", "Si", "Si", "Si", "Si", "Si", "Si", "Si", "Si", "Si", "Si", "Si", "Si", "Si", "Si", "Si", "Si", "Si", "Si", "Si", "Si", "Si", "Si", "Si", "Si", "Si", "Si", "Si", "Si", "Si", "Si", "Si", "Si", "Si", "Si", "Si", "Si", "Si", "Si", "Si", "Si", "Si", "Si", "Si", "Si", "Si", "Si", "Si", "Si", "Si", "Si", "Si", "Si", "Si", "Si", "Si", "Si", "Si", "Si", "Si", "Si", "Si", "Si", "Si", "Ag", "Ca", "Ag", "Ca", "Ag", "Ca", "Ca", "Ca", "Ca", "Ag", "Ag", "Ag", "Ag", "Ag", "Ca", "Ag", "Ag", "Ca", "Ca", "Ca", "Ca", "Ca", "Ca", "Ca", "Ca", "Ca", "Ag", "Ag", "Ag", "Ag", "Ag", "Ca", "Ca", "Ca", "Ca", "Ca", "Ag", "Ag", "Ag", "Ag", "Ag"], "cartesian_positions_angstrom": [[1.208, 2.306, -16.705], [0.103, 8.468, -16.593], [9.429, 0.572, -16.544], [4.713, 4.348, -16.417], [-3.359, 6.549, -16.405], [-3.013, 9.609, -16.41], [5.228, 7.549, -16.272], [-1.464, 3.761, -16.301], [1.646, 5.402, -16.228], [6.295, 1.558, -16.03], [-0.596, 2.27, -14.104], [6.002, 5.81, -14.062], [6.079, 9.345, -13.866], [3.295, 6.903, -13.874], [-0.233, 6.096, -13.744], [8.313, 3.883, -13.743], [-1.79, 10.028, -13.659], [5.35, 2.889, -13.634], [2.23, 3.396, -13.553], [7.683, 0.279, -13.499], [-3.152, 7.146, -13.39], [-0.004, 2.213, -11.58], [3.862, 8.884, -11.534], [5.76, 5.565, -11.519], [0.053, 8.837, -11.506], [1.893, 5.539, -11.473], [-3.746, 8.873, -11.424], [-1.986, 5.571, -11.407], [3.915, 2.207, -11.419], [7.65, 2.22, -11.359], [-5.736, 9.996, -10.682], [3.829, 6.669, -10.65], [9.632, 3.313, -10.641], [1.918, 3.296, -10.609], [-0.016, 6.645, -10.6], [-1.844, 9.979, -10.573], [7.65, 6.672, -10.559], [1.952, 9.963, -10.561], [5.766, 3.379, -10.56], [-5.76, 9.99, -8.299], [3.841, 6.664, -8.275], [9.621, 3.332, -8.271], [1.923, 3.321, -8.252], [-0.007, 6.656, -8.243], [-1.898, 9.994, -8.228], [7.678, 6.662, -8.213], [1.935, 9.988, -8.219], [5.766, 3.355, -8.217], [9.636, 1.114, -7.475], [1.926, 1.099, -7.475], [5.755, 7.781, -7.468], [-0.001, 4.434, -7.467], [3.836, 4.451, -7.462], [1.92, 7.763, -7.463], [-1.926, 7.771, -7.46], [5.782, 1.124, -7.458], [7.702, 4.44, -7.454], [7.693, 4.442, -5.104], [5.77, 7.773, -5.104], [9.616, 1.11, -5.104], [0.0, 4.442, -5.104], [-1.923, 7.773, -5.104], [1.923, 1.11, -5.104], [3.846, 4.442, -5.104], [1.923, 7.773, -5.104], [5.77, 1.11, -5.104], [-1.923, 5.552, -4.318], [-3.846, 8.883, -4.318], [0.0, 2.221, -4.318], [1.923, 5.552, -4.318], [0.0, 8.883, -4.318], [3.846, 2.221, -4.318], [5.77, 5.552, -4.318], [3.846, 8.883, -4.318], [7.693, 2.221, -4.318], [-1.923, 5.552, -1.963], [-3.846, 8.883, -1.963], [0.0, 2.221, -1.963], [1.923, 5.552, -1.963], [0.0, 8.883, -1.963], [3.846, 2.221, -1.963], [5.77, 5.552, -1.963], [3.846, 8.883, -1.963], [7.693, 2.221, -1.963], [0.0, 6.662, -1.178], [-1.923, 9.993, -1.178], [1.923, 3.331, -1.178], [3.846, 6.662, -1.178], [1.923, 9.993, -1.178], [5.77, 3.331, -1.178], [-3.846, 6.662, -1.178], [0.0, 0.0, -1.178], [-1.923, 3.331, -1.178], [0.0, 6.662, 1.178], [-1.923, 9.993, 1.178], [1.923, 3.331, 1.178], [3.846, 6.662, 1.178], [1.923, 9.993, 1.178], [5.77, 3.331, 1.178], [-3.846, 6.662, 1.178], [5.77, 9.993, 1.178], [-1.923, 3.331, 1.178], [1.923, 7.773, 1.963], [5.77, 1.11, 1.963], [3.846, 4.442, 1.963], [5.77, 7.773, 1.963], [9.616, 1.11, 1.963], [7.693, 4.442, 1.963], [-1.923, 7.773, 1.963], [1.923, 1.11, 1.963], [0.0, 4.442, 1.963], [1.923, 7.773, 4.318], [5.77, 1.11, 4.318], [3.846, 4.442, 4.318], [5.77, 7.773, 4.318], [9.616, 1.11, 4.318], [7.693, 4.442, 4.318], [-1.923, 7.773, 4.318], [1.923, 1.11, 4.318], [0.0, 4.442, 4.318], [3.846, 8.883, 5.104], [7.693, 2.221, 5.104], [5.77, 5.552, 5.104], [-3.846, 8.883, 5.104], [0.0, 2.221, 5.104], [-1.923, 5.552, 5.104], [0.0, 8.883, 5.104], [3.846, 2.221, 5.104], [1.923, 5.552, 5.104], [0.001, 2.22, 7.456], [1.912, 5.557, 7.455], [3.816, 8.878, 7.458], [7.699, 2.239, 7.462], [3.867, 2.211, 7.462], [5.763, 5.544, 7.467], [-3.863, 8.882, 7.471], [-0.009, 8.888, 7.473], [-1.905, 5.563, 7.478], [1.941, 3.329, 8.189], [5.732, 9.99, 8.225], [3.832, 6.652, 8.233], [-3.849, 6.656, 8.242], [7.678, 0.026, 8.241], [-1.909, 3.338, 8.253], [-1.942, 9.986, 8.264], [5.776, 3.331, 8.279], [0.013, 6.679, 8.297], [1.972, 3.318, 10.526], [11.431, 0.011, 10.57], [3.804, 6.66, 10.589], [7.686, 6.647, 10.596], [7.64, 0.092, 10.597], [-1.876, 3.343, 10.617], [-1.989, 9.967, 10.63], [5.773, 3.306, 10.656], [0.016, 6.717, 10.688], [5.718, 7.766, 11.39], [1.817, 1.106, 11.378], [0.097, 4.439, 11.392], [1.964, 7.906, 11.433], [7.737, 4.404, 11.476], [3.852, 4.444, 11.47], [5.691, 1.076, 11.505], [-1.958, 7.761, 11.535], [9.538, 1.158, 11.547], [1.323, 2.825, 13.316], [7.352, 6.467, 13.551], [4.43, 7.05, 13.615], [5.646, 9.928, 13.593], [2.521, 9.438, 13.623], [1.573, 6.055, 13.686], [3.582, 0.509, 13.772], [-1.522, 4.053, 13.809], [6.743, 2.57, 13.837], [3.864, 3.95, 13.964], [-1.298, 7.437, 13.991], [3.502, 8.184, 16.001], [8.071, 4.337, 16.197], [4.592, 2.251, 16.158], [0.522, 9.192, 16.119], [-0.213, 6.079, 16.203], [1.262, 0.157, 16.296], [1.61, 3.246, 16.308], [5.055, 5.388, 16.359], [9.634, 1.295, 16.432], [-2.892, 7.466, 16.627], [6.693, 2.484, 18.491], [-1.31, 4.508, 18.654], [5.529, 8.53, 18.541], [2.076, 6.427, 18.486], [3.369, 0.507, 18.651], [2.476, 9.53, 18.482], [0.365, 1.652, 18.618], [7.189, 5.656, 18.593], [3.702, 3.606, 18.595], [-0.686, 7.73, 18.665], [5.04, 5.295, 20.816], [-2.937, 7.301, 20.911], [9.687, 1.344, 20.824], [0.538, 9.4, 21.066], [1.647, 3.3, 21.047], [3.393, 8.192, 20.778], [1.175, 0.175, 20.909], [7.998, 4.174, 20.863], [4.632, 2.192, 20.939], [0.038, 6.292, 20.997]]}}], "notes_on_the_results": {"notes": ["the search could add or remove atoms at the chemical potentials given, as if from a reservoir, and the interface energy includes what that gained; had the two crystals been their only source, with pure elements left over, the same cells would give 0.38 J/m², or less if those elements reacted in turn"]}, "run_times": ["structure search with the learned potential PET-MAD, 2 runs (192 to 206 atoms): 572 to 943 s each on 16 vCPUs (AMD EPYC, Intel Xeon).", "r²SCAN relaxation in our DFT code, 2 runs (192 to 206 atoms): 232 to 244 s each on 16 vCPUs (AMD EPYC).", "r²SCAN single point in our DFT code (192 atoms): 804 s on 16 vCPUs (Intel Xeon).", "r²SCAN single point in our DFT code (206 atoms): 286 s on 60 vCPUs (AMD EPYC)."]}